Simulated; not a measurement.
{"formula": "CuCrHfS4", "space_group": "P2/m", "property": "refractive index and optical absorption", "method": {"name": "r²SCAN by independent particles, moved to HSE06's gap, without excitons, local fields, phonons or spin–orbit coupling", "program": "dft", "known_error": "We have no test on magnets, and in our tests on 54 other crystals with direct gaps over 1.2 eV, it missed the refractive index measured below the gap by 3% on average."}, "notes": ["HSE06 can open a false gap in a magnetic chalcogenide, pnictide or intermetallic compound of V, Cr, Fe, Co or Ni that is really a metal, or make a real gap far too wide: in one of our tests three times the measured one.", "The onsets share the error of HSE06's gap. In our tests on 44 magnetic insulators of 3d metals, HSE06 missed the measured gap, mostly an edge of absorption, by 0.7 eV on average, and was usually too wide.", "The remaining notes are on the crystal's structure and ground state.", "r²SCAN can choose the wrong magnetic order, or give one to a crystal that really has none."], "caution": "Some of these results are doubtful; see the notes after them.", "structure": {"cell": {"a": 5.864, "b": 3.559, "c": 6.082, "beta": 91.62}, "sites": [["Cu", "1a", 0, 0, 0], ["Cr", "1d", 0.5, 0, 0], ["Hf", "1h", 0.5, 0.5, 0.5], ["S", "2m", 0.2542, 0, 0.3174], ["S", "2n", 0.2598, 0.5, 0.8403]], "relaxed_in": "r²SCAN", "starting_structure": "a calculated one from the Materials Project"}, "values": {"refractive_index_at_long_wavelengths": 3.33, "electronic_permittivity": 11.1, "refractive_index_at_589_nm": 3.81, "refractive_index_at_589_nm_by_polarisation": {"at 45° from a": 3.18, "at 43° from c": 3.83, "along b": 4.37}, "birefringence_at_long_wavelengths": 0.459, "birefringence_at_589_nm": 1.188, "abbe_number": null, "onset_of_direct_absorption_at_1_per_μm_eV": 1.12, "onset_above_band_gap_eV": 0.02, "onset_of_direct_absorption_at_10_per_μm_eV": 1.78, "direct_absorption_at_589_nm_per_μm": 18, "efficiency_of_an_ideal_solar_cell_0.5_μm_thick_by_direct_absorption_percent": 31.9}, "ground_state": {"method": "r²SCAN", "program": "dft", "energy_above_hull_meV_per_atom": 81, "magnetic_order": "antiferromagnetic"}, "notes_on_the_results": {"notes": ["Every transition is moved up by 0.61 eV, which makes the least direct gap 1.10 eV, as in HSE06. That is also its band gap.", "The transition across r²SCAN's least direct gap is weak: its Kane energy 2|p|²/m is 0.94 eV, as a mean over polarisations. The first transition at that point whose mean Kane energy is 1 eV or more lies 1.26 eV higher.", "Some polarisation reaches 1 per μm at 1.10 eV, and at 1.70 eV all of them do, a spread of 0.60 eV. The first polarisation lies at 45° from c and the last at 43° from c, 89° apart.", "Up to 8 eV, the mean ε₂, smoothed by 0.1 eV, has peaks of 11 at 2.7 eV and 7.6 at 6.1 eV.", "Light of 589 nm lies above the direct gap, so the index there is the real part of a complex one, which we haven't tested and which can change fast with the wavelength. The mean index doesn't rise from 656 nm to 486, where it is 3.84 and 3.57, so it has no Abbe number.", "Sunlight (AM1.5G) offers 44.2 mA/cm² above the band gap of 1.10 eV, of which a film 500 nm thick on a mirror, with no reflection at its front, absorbs 43.0. With only the radiative loss of a perfect absorber with that gap, a film's efficiency would be 31.9%. That is as uncertain as the absorption near the edge.", "The shift exceeds the gap that it corrects, so the strength of the absorption near the edge is uncertain. Where that absorption is strong, the index is uncertain too, even at long wavelengths. In a magnet one shift for all transitions is crude, and those within an ion's own shell, which colour many such crystals, are missing.", "The remaining notes are on the crystal's structure and ground state.", "The crystal lies 81 meV per atom above another structure of this formula, one from the Materials Project in space group Imma.", "Without a U, the gap in r²SCAN of a compound with moments on an open d shell can be several times too narrow."]}, "run_times": {"this_property": ["HSE06 single point with band energies (14 atoms, 36 k-points, bands at 4 k-points, spin-polarised): 49 s on 16 vCPUs (AMD EPYC).", "r²SCAN single point with independent-particle optics (14 atoms, 168 k-points, 84-point k-mesh for the optics, 154 bands, k·p interpolation between the k-points, spin-polarised): 57 s on 16 vCPUs (AMD EPYC).", "r²SCAN single point with independent-particle optics (14 atoms, 168 k-points, 1 k-point for the optics, 38 empty bands, spin-polarised): 32 s on 16 vCPUs (AMD EPYC).", "Together these used 37 vCPU-minutes."]}}